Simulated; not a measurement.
{"formula": "SrLa2AlO", "space_group": "P4/mmm", "property": "plasma frequency and Fermi velocity", "method": {"name": "r²SCAN+rVV10", "program": "The DFT code and BoltzTraP2 26.3.1", "known_error": "In our tests on 28 metals, its plasma frequencies missed the measured ones by 13% in the median and were mostly too high, most of all in the magnets Fe and FeSn, at 1.7 and 2.6 times the measured."}, "notes": ["BoltzTraP2 interpolated the bands from 150 irreducible k-points. The sums over the Fermi surface are at 300 K, without spin–orbit coupling. The plasma frequency is Drude's, unscreened. All electrons are taken to have one mean free path λ, which isn't calculated. Correlations that make electrons heavier are left out."], "values": {"plasma_frequency_eV": 3.04, "rms_fermi_velocity_1e5_m_per_s": 4.74, "resistivity_times_mean_free_path_1e-16_ohm_m2": 25.9, "lowest_plasma_frequency_eV": 2.56, "highest_plasma_frequency_eV": 3.25, "resistivity_times_mean_free_path_along_best_axis_1e-16_ohm_m2": 22.8, "resistivity_times_mean_free_path_along_worst_axis_1e-16_ohm_m2": 35.3}, "structure": {"cell": {"a": 5.045, "c": 5.056}, "sites": [["Sr", "1a", 0, 0, 0], ["La", "2e", 0, 0.5, 0.5], ["Al", "1c", 0.5, 0.5, 0], ["O", "1b", 0, 0, 0.5]], "relaxed_in": "r²SCAN+rVV10", "starting_structure": "a calculated one from the Alexandria database"}, "ground_state": {"method": "r²SCAN+rVV10", "program": "dft", "energy_above_hull_meV_per_atom": 42, "magnetic_order": "none"}, "notes_on_the_results": {"notes": ["The plasma frequency is 3.25 eV in the ab plane and 2.56 along c, with a root mean square of 3.04. On their own k-mesh, these sums have 0.41 states per eV and atom at the Fermi level.", "The resistivity times λ is 22.8 × 10⁻¹⁶ Ω m² in the ab plane and 35.3 along c, with a harmonic mean of 25.9."]}, "run_times": {"this_property": ["r²SCAN+rVV10 single point with band energies, 2 runs (5 atoms, 320 k-points): 10 s (bands at 70 k-points) and 11 s (bands at 150 k-points) on 4 vCPUs (AMD EPYC).", "r²SCAN+rVV10 single point with band energies (5 atoms, 320 k-points, bands at 320 k-points): 9 s on 16 vCPUs (AMD EPYC).", "BoltzTraP2, band interpolation and Boltzmann transport, 2 runs (5 atoms, 6 bands): 3 s (150 irreducible k-points) and 4 s (70 irreducible k-points) on 4 vCPUs (AMD EPYC).", "Together these used 4.3 vCPU-minutes."]}}